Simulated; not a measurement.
{"film": "amorphous InGaZnO₄", "defect": "one H in an oxygen vacancy", "method": "Plane-wave PAW DFT in VASP 6.6.1, with the potentials In_d, Ga_d_GW, Zn, O and H, at 450 eV, in a periodic amorphous cell of about 72 metal atoms, made self-consistent at the one k-point (¼, ¼, ¼). Each run begins with a rough one in PBEsol, which in a charged cell gives a BRMIX warning, as it starts from neutral atoms. Every run is a single point at a structure that r²SCAN relaxed in our DFT code, in a cell that a learned potential had quenched. A defect's structure is a minimum from a search about one site. It needn't be the lowest there, nor its charge the stable one. The cell has one defect for about 100 O, and a uniform background cancels any charge. Its O are matched to the perfect film's by the least movement, which also names any vacant site, and a distance from the defect is from the nearest of that site and its H. r²SCAN and LAK are meta-GGAs, and HSE06 is a screened hybrid. A shift is a core electron's binding energy, as XPS sees it, less its element's mean in the perfect cell. An initial-state shift has no hole, and is that of the depth of r²SCAN's 1s level, for the metals too. A shift with the hole comes from the cost in total energy of taking an electron from one atom's O 1s, In 3d, Ga 2p or Zn 2p shell and out of the cell, while the valence electrons relax, without spin, and the atoms and the other core electrons are held. That cost less the 1s level's depth is set against its mean over eight O, or two atoms of that metal, drawn at random from the perfect cell, and the difference is added to the initial-state shift. A defect's cell is aligned with the perfect one on the levels of the half of the atoms that lie furthest from the defect. The atoms described are any hydroxyl's O, the nearest metal to any H on metal and, where electrons are trapped, the nearby metal or pair of metals whose spheres gain most s electrons in r²SCAN. Beside an H, those must also match the metals that hold the electrons in our DFT code. If that leaves no O or no metal, the most changed one is added, which is that within 4 Å whose 1s level the defect moves most, up or down. In, Ga and Zn count as bonded to O within 2.65, 2.35 and 2.5 Å, and to H within 2.45, 2.2 and 2.25, and H to O within 1.3.", "film's_making": "The film is modelled by 8 cubic, periodic and stoichiometric cells of 168 atoms, with no surface and no hydrogen of their own. A learned potential cooled each from a melt, at 10 K/ps from 1,900 to 700 K, at no pressure. r²SCAN relaxed the cells to zero pressure, though a cube keeps a shear stress of about 1 GPa, and aged them: it put a vacancy (neutral, and +2) or a proton at each O, or a hydride beside each metal atom, relaxed, undid that and relaxed again, and kept any form that was over 0.04 eV lower with no O–O or metal–metal bond. A wider search can still find lower ones. A sputtered or ALD film isn't made so, and its structure may differ.", "known_errors": "An initial-state shift can have the wrong sign beside a defect: in our first 450 or so defects, r²SCAN's hole added 0.4 to 1.0 eV at a hydroxyl, and took 0.3 to 1.0 eV from a metal with trapped electrons, 0.2 ± 0.1 from a hydride's metal and 0.1 ± 0.2 from an O beside a vacancy. Beside a charged defect that was alone, with no free carriers, the shifts would be roughly 0.2 eV higher for each positive charge and lower for each negative one, which can be 100% of them, and that isn't added. The few drawn atoms leave the zero of the shifts with a hole unsure by about 0.04 eV, or 8% of a shift of 0.5 eV. In five defects' cells, a cutoff of 600 eV or four k-points moved r²SCAN's shifts by at most 0.01 eV, or 2% of their mean size. Between gases, such shifts were within about 5% of those of PySCF with all electrons, though each metal had only two or three gases. No larger cell was tried, and no second code has repeated a film.", "lab_check": "Against hydroxyls' measured O 1s shifts in eight crystalline hydroxides and oxyhydroxides, r²SCAN's were 14% (0.16 eV) off on average, mostly too small, which passes our bar of 25%. LAK's and HSE06's were 12% off. In amorphous InGaZnO₄, ZnGa₂O₄ and ZnAl₂O₄, seven separations of O 1s from a metal's line, less the same in that metal's own oxide, were 92% (0.23 eV) off in r²SCAN, which misses that bar, though the sources themselves scatter by 0.1 to 0.3 eV. The shifts of metal–metal bonds in GaSe and InSe had the right sign and were 33% too small, but are too few for a test. No shift at a vacancy or a hydride was checked.", "series": "XPS shifts: single H atoms in oxygen vacancies in amorphous InGaZnO₄", "cell": {"name": "cell 6, site 119", "atoms_with_no_defect": "In24 Ga24 Zn24 O96", "side_Å": 12.75, "film's_density_g/cm³": 5.84}, "charge": "+1", "hydrogen_is": "H on metal", "metals_about_the_vacant_site_in_the_perfect_film": "In3Zn", "atoms_within_4_Å_of_the_defect_or_described_below,_by_their_numbers_in_this_cell,_xyz_in_Å": "the vacant site: 0.29 0.07 -0.22; H 167: 0.00 0.00 0.00; Zn 52: 0.50 -0.18 1.54; In 14: -1.41 1.48 -0.45; In 3: -0.02 -1.53 -1.90; In 1: 2.06 1.88 -0.41; O 166: -1.16 0.24 -2.35; O 147: 0.26 2.47 -1.28; O 142: 2.09 1.01 1.47; O 102: -1.33 -2.42 -0.31; O 74: 1.11 -2.02 1.79; O 127: 2.43 0.72 -2.15; Zn 68: 0.57 1.27 -2.98; O 105: 1.60 -2.54 -1.21; O 91: -1.24 2.49 1.37; O 126: -3.05 0.23 -0.59; O 106: -0.49 0.12 3.14; Ga 25: 2.41 -2.32 0.44; Zn 61: -0.62 -2.94 1.46; O 87: 3.53 -0.93 0.34; O 84: 0.74 -0.62 -3.81; Ga 38: -0.94 1.88 3.08; In 16: -3.33 -1.75 0.31; Ga 29: -2.92 -0.42 -2.57", "atoms": [{"line": "O 1s of atom 166", "is": "the most changed O within 4 Å", "neighbours_(and_how_many_O_each_metal_has)": "Ga at 1.89 Å (5 O), Zn at 2.11 Å (5 O), In at 2.14 Å (5 O), In at 2.29 Å (5 O)", "from_the_defect_Å": 2.58, "in_the_perfect_film": "Ga at 1.86 Å (5 O), Zn at 2.13 Å (5 O), In at 2.23 Å (6 O), In at 2.34 Å (6 O)", "moved_from_there_Å": 0.22, "initial-state_shift_in_r²SCAN_eV": 0.41, "of_which_the_change_from_the_perfect_film_eV": 0.48, "shift_with_the_hole_eV": {"r²SCAN": 0.25, "LAK": 0.25, "HSE06": 0.28}}, {"line": "Zn 2p of atom 52", "is": "the nearest metal to an H on metal", "neighbours": "O at 1.90, 1.96 and 1.99 Å; H at 1.63 Å; nearest metal Ga at 2.95 Å", "from_the_defect_Å": 1.63, "in_the_perfect_film": "O at 1.90, 1.91, 1.96 and 2.01 Å; nearest metal Ga at 2.93 Å", "moved_from_there_Å": 0.12, "initial-state_shift_in_r²SCAN_eV": 0.98, "of_which_the_change_from_the_perfect_film_eV": 0.75, "shift_with_the_hole_eV": {"r²SCAN": 0.59, "LAK": 0.58, "HSE06": 0.62}}], "other_atoms_within_4_Å": {"columns": "the atom (and its neighbours), its distance from the defect in Å, its initial-state shift in r²SCAN, and the change in that from the perfect film, in eV", "rows": ["In 14 (5 O and 1 H, was 6 O) 2.09 0.12 0.41", "In 3 (5 O and 1 H, was 6 O) 2.34 0.45 0.49", "In 1 (5 O, was 6 O) 2.54 0.28 0.26", "O 147 (In3Zn) 2.63 0.47 0.38", "O 142 (InGa2Zn) 2.65 0.73 0.28", "O 102 (In2GaZn) 2.78 0.20 0.13", "O 74 (GaZn3) 2.92 0.89 0.11", "O 127 (InGaZn2) 2.96 0.00 0.24", "Zn 68 (5 O) 3.02 0.13 0.11", "O 105 (In2Ga) 3.09 0.20 0.30", "O 91 (InGaZn) 3.11 0.06 0.10", "O 126 (In2Ga2) 3.12 -0.29 0.07", "O 106 (GaZn2) 3.18 0.42 -0.01", "Ga 25 (4 O) 3.27 0.08 0.08", "Zn 61 (4 O) 3.34 0.52 0.03", "O 87 (InGa2) 3.44 -0.24 0.03", "O 84 (In2Zn2) 3.68 0.18 0.25", "Ga 38 (4 O) 3.73 -0.08 0.04", "In 16 (6 O) 3.77 0.01 0.05", "Ga 29 (5 O) 3.91 0.26 0.20"]}, "initial-state_shifts_in_r²SCAN_of_the_cell's_95_O": {"mean_change_from_the_perfect_film_of_the_12_within_4_Å_eV": 0.2, "greatest_eV": {"here": 0.89, "at_the_same_sites_in_the_perfect_film": 0.78}, "number_over_+0.8_eV": {"here": 2, "at_the_same_sites_in_the_perfect_film": 0}}, "rough_addition_to_the_shifts_beside_the_defect_if_it_were_alone,_with_no_background_or_free_carriers,_as_a_point_charge_in_the_film's_calculated_static_permittivity_eV": 0.2, "mean_seconds_for_one_hole_on_16_vCPUs,_with_the_last_two_starting_from_r²SCAN's_orbitals": {"the start in PBEsol": 250, "r²SCAN": 448, "LAK": 512, "HSE06": 2368}, "run_times": ["r²SCAN ground state, with core levels and field gradients, in VASP, 2 runs (168 atoms): 497 to 639 s each on 16 vCPUs (Intel Xeon).", "single points with a core hole in r²SCAN, then LAK, then HSE06, in VASP, 2 runs (168 atoms): 3,489 to 3,672 s each on 16 vCPUs (AMD EPYC).", "LAK ground state, with core levels and field gradients, in VASP (168 atoms): 602 s on 16 vCPUs (AMD EPYC).", "HSE06 ground state, with core levels and field gradients, in VASP (168 atoms): 3,039 s on 16 vCPUs (AMD EPYC)."]}